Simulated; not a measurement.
{"formula": "MnGa2AlS6", "space_group": "C2/c", "property": "electric field gradients and quadrupole couplings", "method": {"name": "r²SCAN", "program": "dft", "known_error": "In our tests on 74 crystals, none a known magnet or with a U, 83 quadrupole couplings lay typically 10% from the measured ones, but small ones can be far off, and in four salts with nearly degenerate d orbitals Fe's Mössbauer splittings were mostly 1.6 to 3 times too large."}, "notes": ["The gradients are for atoms at rest. Vzz is the tensor's principal value of largest size. A coupling is the size of eQVzz/h, for the isotope's tabulated quadrupole moment Q (Stone, IAEA, INDC(NDS)-0833, 2021). A site's number counts its element's sites in the structure's order.", "The gradients are those of the magnetic state, whose order, uneven filling of the orbitals or slight distortion can give a site a gradient or an asymmetry that the structure's symmetry forbids. Where it makes a site's atoms differ, the largest is given. An NQR line leaves out the hyperfine field of that order, which would split it.", "The remaining notes are on the crystal's structure and ground state.", "r²SCAN can choose the wrong magnetic order, or give one to a crystal that really has none."], "caution": "Some of these results are doubtful; see the notes after them.", "structure": {"cell": {"a": 11.513, "b": 10.565, "c": 6.351, "beta": 97.59}, "sites": [["Mn", "4e", 0, 0.0895, 0.25], ["Ga", "8f", 0.1827, 0.4074, 0.2937], ["Al", "4e", 0, 0.7428, 0.25], ["S", "8f", 0.1138, 0.0858, 0.6346], ["S", "8f", 0.1185, 0.2364, 0.098], ["S", "8f", 0.1281, 0.4089, 0.6247]], "relaxed_in": "r²SCAN", "starting_structure": "a calculated one from the Alexandria database"}, "values": {"sites": {"Mn": {"Vzz_1e21_V_per_m2": -1.31, "asymmetry": 0.51, "isotope": "55Mn", "quadrupole_coupling_size_MHz": 10.5, "highest_NQR_line_MHz": 3.0}, "Ga": {"Vzz_1e21_V_per_m2": 2.43, "asymmetry": 0.99, "isotope": "69Ga", "quadrupole_coupling_size_MHz": 10.0, "highest_NQR_line_MHz": 5.78}, "Al": {"Vzz_1e21_V_per_m2": 0.32, "asymmetry": 0.34, "Vzz_axis": "towards a neighbouring S", "isotope": "27Al", "quadrupole_coupling_size_MHz": 1.14, "highest_NQR_line_MHz": 0.336}, "S1": {"Vzz_1e21_V_per_m2": 7.05, "asymmetry": 0.8, "isotope": "33S", "quadrupole_coupling_size_MHz": 11.8, "highest_NQR_line_MHz": 6.52}, "S2": {"Vzz_1e21_V_per_m2": -11.1, "asymmetry": 0.64, "isotope": "33S", "quadrupole_coupling_size_MHz": 18.6, "highest_NQR_line_MHz": 9.9}, "S3": {"Vzz_1e21_V_per_m2": -15.3, "asymmetry": 0.26, "isotope": "33S", "quadrupole_coupling_size_MHz": 25.7, "highest_NQR_line_MHz": 13.0}}}, "ground_state": {"method": "r²SCAN", "program": "dft", "energy_above_hull_meV_per_atom": 66, "magnetic_order": "antiferromagnetic"}, "notes_on_the_results": {"notes": ["By Löwdin's projections, Al's p orbital along the axis of Vzz holds 0.57 electrons, and the two across it 0.57 each on average. These counts move charge from anions to cations, so they compare only between sites with like neighbours, and to about 0.03 electron. In our tests an imbalance of under 0.2 electron followed the gradient poorly.", "Where the asymmetry is near 1, Vzz's sign and axis say little.", "The remaining notes are on the crystal's structure and ground state.", "Without a U, the gap in r²SCAN of a compound with moments on an open d shell can be several times too narrow."]}, "run_times": {"this_property": ["r²SCAN single point with electric field gradients (40 atoms, 120 k-points, spin-polarised): 79 s on 16 vCPUs (AMD EPYC).", "r²SCAN single point (40 atoms, 120 k-points, spin-polarised): 1.8 min on 16 vCPUs (AMD EPYC).", "Together these used 50 vCPU-minutes."]}}